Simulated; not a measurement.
{"formula": "Gd(SH)2Cl", "space_group": "P2_1/m", "property": "band gap", "method": {"name": "HSE06, without phonons or spin–orbit coupling", "program": "dft", "known_error": "In our tests on 150 semiconductors to which it gave 1 to 4 eV, HSE06 missed the measured gap by 0.3 eV on average, and was up to about 1 eV too narrow in ionic ones."}, "notes": ["HSE06 with spin–orbit coupling isn't set up here for magnets.", "The remaining notes are on the crystal's structure and ground state.", "r²SCAN+rVV10 can choose the wrong magnetic order, or give one to a crystal that really has none."], "caution": "The crystal's structure or ground state is in some doubt; see the notes after the results.", "structure": {"cell": {"a": 7.546, "b": 4.189, "c": 7.71, "beta": 120.81}, "sites": [["Gd", "2e", 0.1706, 0.25, 0.3359], ["H", "2e", 0.2683, 0.25, 0.8985], ["H", "2e", 0.6271, 0.25, 0.2289], ["S", "2e", 0.101, 0.25, 0.9171], ["S", "2e", 0.8146, 0.25, 0.3973], ["Cl", "2e", 0.5848, 0.25, 0.6924]], "relaxed_in": "r²SCAN+rVV10", "starting_structure": "a calculated one, made by putting other elements into a structure from the Materials Project or the Crystallography Open Database and relaxing it with the learned potential PET-OMat"}, "values": {"band_gap_eV": 3.34, "gap_type": "direct", "valence_top_at": "Γ", "conduction_bottom_at": "Γ", "least_direct_gap_eV": 3.34, "band_gap_with_spin_orbit_eV": null}, "ground_state": {"method": "r²SCAN+rVV10", "program": "dft", "energy_above_hull_meV_per_atom": 0, "band_gap_eV": 2.58, "magnetic_order": "ferromagnetic", "kind_of_order_is_decided_in_this_method": false}, "notes_on_the_results": {"notes": ["Both edges belong to the majority spin.", "The remaining notes are on the crystal's structure and ground state.", "The crystal's strongest bonds, judged by their lengths, formed layers before its relaxation, and now form a three-dimensional network.", "The magnetic order is undecided, since the lowest states are too close to rank with confidence."]}, "run_times": {"this_property": ["HSE06 single point with band energies (12 atoms, 45 k-points, bands at 9 k-points, spin-polarised): 39 s on 16 vCPUs (Intel Xeon)."]}}